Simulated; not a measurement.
{"formula": "ZrAu4", "space_group": "Pnma", "property": "Mössbauer parameters", "of": {"nucleus": "197Au"}, "method": {"name": "r²SCAN", "program": "dft", "known_error": "Those of linear gold(I) were 11 to 38% too small, and those of square-planar gold(III) up to 1.9 mm/s off, most of all where the measured one is near zero."}, "notes": ["Spin–orbit coupling is left out, which can move the gradients at and beside Au. In our tests it moved some heavy elements' by next to nothing, and Bi's in Bi₂Se₃ by over half.", "The line was fitted to shifts from −1.47 to +2.45 mm/s, so one outside that range may be further off."], "structure": {"cell": {"a": 5.073, "b": 4.926, "c": 14.461}, "sites": [["Zr", "4c", 0.1563, 0.25, 0.0982], ["Au", "4c", 0.1564, 0.25, 0.2985], ["Au", "4c", 0.1611, 0.25, 0.4996], ["Au", "4c", 0.1607, 0.25, 0.8991], ["Au", "4c", 0.1769, 0.25, 0.6965]], "relaxed_in": "r²SCAN", "starting_structure": "a calculated one from the Materials Project"}, "values": {"sites": {"Au1": {"isomer_shift_mm_per_s": null, "quadrupole_splitting_mm_per_s": -0.65, "Vzz_1e21_V_per_m2": -5.77, "asymmetry": 0.61, "Vzz_axis": "along a"}, "Au2": {"isomer_shift_mm_per_s": null, "quadrupole_splitting_mm_per_s": -0.54, "Vzz_1e21_V_per_m2": -4.71, "asymmetry": 0.72, "Vzz_axis": "along c (towards a neighbouring Au)"}, "Au3": {"isomer_shift_mm_per_s": null, "quadrupole_splitting_mm_per_s": -0.73, "Vzz_1e21_V_per_m2": -6.84, "asymmetry": 0.11, "Vzz_axis": "along a"}, "Au4": {"isomer_shift_mm_per_s": null, "quadrupole_splitting_mm_per_s": 0.65, "Vzz_1e21_V_per_m2": 5.78, "asymmetry": 0.57, "Vzz_axis": "along b"}}}, "ground_state": {"method": "r²SCAN", "program": "dft", "energy_above_hull_meV_per_atom": 0, "magnetic_order": "none"}, "notes_on_the_results": {"notes": ["The parameters are for atoms at rest. Velocities are for the γ ray of 77.3 keV. The splitting has the sign of eQVzz, for the ground level's tabulated quadrupole moment Q of +547 mb (Stone, IAEA, INDC(NDS)-0833, 2021). A site's number counts its element's sites in the structure's order.", "At Au1 the isomer shift comes out as +2.48 mm/s.", "At Au2 the isomer shift comes out as +3.03 mm/s.", "At Au3 the isomer shift comes out as +2.19 mm/s.", "At Au4 the isomer shift comes out as +0.79 mm/s.", "By Löwdin's projections in the DFT code, Au1's d orbitals hold 9.65 electrons, and dxy + dx²−y² − (dxz + dyz)/2 − dz² is +0.04, with z along the axis of Vzz; Au3's d orbitals hold 9.65 electrons, and dxy + dx²−y² − (dxz + dyz)/2 − dz² is −0.01, with z along the axis of Vzz; Au4's d orbitals hold 9.71 electrons, and dxy + dx²−y² − (dxz + dyz)/2 − dz² is +0.05, with z along the axis of Vzz. These counts move charge from anions to cations, so they compare only between sites with like neighbours, and to about 0.03 electron. A positive imbalance makes Vzz more positive, but uneven p orbitals, which aren't counted, often outweigh it.", "The isomer shift is against a source in Pt, from the density at the nucleus by a straight line that is fitted to the measured shifts of 12 sites. It misses those by nearly a fifth of their range, so the shift isn't given as a value."]}, "run_times": {"this_property": ["r²SCAN single point with electric field gradients (20 atoms, 486 k-points): 66 s on 16 vCPUs (Intel Xeon).", "r²SCAN single point with electric field gradients on a coarser k-mesh as a check (20 atoms, 270 k-points): 1.8 min on 4 vCPUs (Intel Xeon).", "r²SCAN single point (20 atoms, 270 k-points): 30 s on 16 vCPUs (AMD EPYC).", "Together these used 33 vCPU-minutes."]}}